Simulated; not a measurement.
{"formula": "Ba2AuGaN", "space_group": "P2_1/m", "property": "orbital make-up of the electronic states", "method": {"name": "r²SCAN+rVV10, with Löwdin's projections of the states", "program": "our DFT code", "known_error": "In our tests on 61 crystals, our DFT code and VASP agreed within 0.05 eV on a centre and 1 point on a share nine times in ten, but another choice of orbitals often changes a share by 10 to 60% of itself, and typically moves a centre by 0.1 eV, or by 0.3 for an early metal's d and 0.7 for a metal's p."}, "notes": ["Our DFT code projects the states on free atoms' orbitals, made orthogonal by Löwdin's method, and our own script averages over energy, so counts and shares are approximate.", "A shell's centre is the mean energy of the middle 80% of its filled states, over all its element's atoms, and its marks are the means around their 10% and 90% points. Its count includes its share of the bonds, so a formally empty shell has one too.", "What a shell has below the lowest energy that is counted, as in the 2s bands of N, O and F, is left out, so its count can be short.", "Energies are from the Fermi level, and states are counted down to −12 eV, or −17 for Ba 5p and Ga 4s. A shell may have gaps between its marks, so its centre is a mean and needn't be a level. Weight in a distant band can pull a mark far out, and the centre too.", "Densities of states are of both spins, and are converged to about 5%, except beside narrow peaks and in dips. Those at the Fermi level are averaged over about 0.1 eV, so beside a steep edge they take in its tail.", "The rest of the states lies in shells that aren't named, such as most elements' outer s, or in no orbital, as between the atoms. Most metals' empty p shells aren't projected on, so their neighbours' counts and shares take in part of that weight.", "The empty d shell of Ba is projected on for the shares, and not for the counts.", "The d shell of Ba is wide enough to take in part of the neighbours' states, so its weight at the Fermi level can be too high.", "These states are calculated without spin–orbit coupling, which would split Au 5d and Ba 5p."], "values": {"filled_shells": {"Ba 5p": {"electrons_per_atom": 5.9, "centre_eV": -13.65, "lower_mark_eV": -14.4, "upper_mark_eV": -12.8}, "Au 5d": {"electrons_per_atom": 9.7, "centre_eV": -4.67, "lower_mark_eV": -5.2, "upper_mark_eV": -4.2}, "Ga 4s": {"electrons_per_atom": 1.4, "centre_eV": -5.84, "lower_mark_eV": -11.6, "upper_mark_eV": -1.0}, "Ga 4p": {"electrons_per_atom": 1.9, "centre_eV": -2.72, "lower_mark_eV": -5.5, "upper_mark_eV": -0.3}, "N 2p": {"electrons_per_atom": 4.5, "centre_eV": -2.52, "lower_mark_eV": -4.1, "upper_mark_eV": -1.4}}, "states_at_the_fermi_level_per_eV_per_atom": 0.4, "mean_states_per_eV_per_atom_in_ranges_from_the_fermi_level": {"−1.5 to 0 eV": 0.32, "−0.3 to 0 eV": 0.46, "0 to 0.3 eV": 0.45, "0 to 1.5 eV": 0.55}, "shares_at_the_fermi_level_percent": {"Ba 5d": 41, "Ga 4p": 19, "N 2p": 12, "Ga 4s": 3, "Au 5d": 2, "the rest": 22}, "states_at_the_fermi_level_per_eV_per_atom_of_its_element": {"Ba 5d": 0.41, "Au 5d": 0.049, "Ga 4s": 0.068, "Ga 4p": 0.39, "N 2p": 0.24}}, "structure": {"cell": {"a": 7.347, "b": 4.368, "c": 8.726, "beta": 110.56}, "sites": [["Ba", "2e", 0.1698, 0.25, 0.3835], ["Ba", "2e", 0.2099, 0.25, 0.9605], ["Au", "2e", 0.648, 0.25, 0.3042], ["Ga", "2e", 0.5546, 0.25, 0.7156], ["N", "2e", 0.8233, 0.25, 0.8352]], "relaxed_in": "r²SCAN+rVV10", "starting_structure": "a calculated one from the Alexandria database"}, "ground_state": {"method": "r²SCAN+rVV10", "program": "our DFT code", "energy_above_hull_meV_per_atom": 57, "magnetic_order": "none"}, "notes_on_the_results": {"notes": ["Within 1.5 eV of the Fermi level the density of states, per eV and atom and averaged over about 0.1 eV, is highest (0.69) at +1.30 eV. Within 1.5 eV of the Fermi level it is lowest (0.20) at the lower end of that range."]}, "run_times": {"this_property": ["Our DFT code, r²SCAN+rVV10 single point with density of states, 2 runs (10 atoms, 200 k-points, 1,200-point k-mesh for the density of states): 46 to 52 s each on 16 vCPUs (AMD EPYC).", "Of these, the runs added for the analysis of the shells (methods run: r²SCAN+rVV10) used 14 vCPU-minutes.", "Of these, the runs added for the analysis of the Fermi level (methods run: r²SCAN+rVV10) used 12 vCPU-minutes.", "A calculation may also rest on runs that weren't added for it."]}}